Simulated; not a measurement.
{"reaction": "Mn(EtCp)2 → Mn(EtCp) + EtCp", "what": "Loss of EtCp from bis(ethylcyclopentadienyl)manganese as a radical, in the gas", "ligands": {"EtCp": "ethylcyclopentadienyl"}, "about": "Each species is calculated as one uncharged molecule in vacuum, in its lowest form found, whatever its form in a real solid, liquid or vapour. Molecules are chosen to fill series, and some have never been made.", "series": ["Loss of EtCp from M(EtCp)2 as a radical, in the gas", "Loss of X from MnX2 as a radical, in the gas"], "method": {"program": "The DFT code, in Gaussian basis sets, with all electrons and scalar relativity (X2C).", "structures": "Shapes, conformers and spins were searched with the learned potential OrbMol-v2. The lowest few of each spin were then relaxed in PBE0-D3(BJ), which also gave the harmonic vibrations. That used x2c-TZVPPall on C and H, and the energies' basis on other atoms.", "energies": "Single points on those structures, each with a search for lower electronic states, in x2c-TZVPPall (quadruple zeta from K on) with added diffuse functions, and with no counterpoise correction. Open shells are unrestricted, and so is a singlet where that lowers it. Each species has the spin that is lowest in ωB97M-V, which is the main method. ωB97M(2) is a double hybrid. Its second-order term can fail badly for a partly filled d shell, above all in the first row.", "thermal_terms": "An ideal gas at 1 bar, of rigid rotors with PBE0-D3(BJ)'s unscaled harmonic vibrations. The entropy of modes under about 100 cm⁻¹ is damped by Grimme's formula. Only one conformer counts, so entropies and free energies of floppy molecules are rough. All the methods share these terms, and the spin–orbit shift.", "charges_and_bond_orders": "Intrinsic charges and spin populations come from the DFT code's own form of intrinsic atomic orbitals, and bond orders are Wiberg–Mayer indices in similar orbitals.", "spin_orbit_coupling": "Only degenerate radicals' first-order lowering is counted, from their PBE0 orbitals, or for a free atom from the DFT code's built-in PBE atom."}, "check_against_measurements": "This reaction counts as unchecked, as the check had too few cases like it. On 30 measured transition metals' bond enthalpies (nearly all to F, Cl or methyl, and none of them to Zr or Hf), ωB97M-V is off by a mean of 18 kJ/mol (4.8%), and passes the marks that were set beforehand.", "check_of_the_search": "Of 139 random reactions that were searched again, with 2.5 times the effort and other random starts, 0 of 263 species and 2 of 32 saddles came out over 4 kJ/mol lower. The largest fall in a barrier was 41 kJ/mol (13%). The reaction enthalpies moved by a mean of 0.1 kJ/mol (0.04%). That leaves out 1 whose repeat hadn't ended.", "doubts": ["Some of these results are doubtful; see the notes after them."], "products_less_reactants": {"enthalpy_at_298_K_kJ_per_mol": {"ωB97M-V": 305.5, "PBE0-D3(BJ)": 251.1, "r²SCAN-D4": 290.9, "ωB97M(2)": 402.5}, "agreement": "The 4 values agree on its sign. They span 151 kJ/mol, or 50% of ωB97M-V's.", "its_parts_kJ_per_mol": {"ωB97M-V electronic energy": 319.6, "spin–orbit shift": 0.0, "PBE0-D3(BJ) zero-point energy": -18.1, "heating to 298 K": 3.9}, "PBE0-D3(BJ)_entropy_at_298_K_J_per_mol_K": 240, "ωB97M-V_Gibbs_energy_at_1_bar_kJ_per_mol": {"298 K": 234, "500 K": 184, "700 K": 136}, "D3(BJ)_dispersion's_part_of_PBE0's_value_kJ_per_mol": 23.7}, "the_broken_bond_in_PBE0-D3(BJ)": {"ligand": "EtCp", "binds": "by 5 of its 5 possible donor atoms", "distances_Å": {"Mn–C": [2.065, 2.086, 2.098, 2.141, 2.164]}, "sum_of_those_bonds'_orders": 1.44, "ligand's_intrinsic_charge_e": -0.42, "ligand's_Bader_charge_e": -0.46, "electronic_energy_to_part_the_unrelaxed_fragments_kJ_per_mol": 360, "their_relaxation_afterwards_kJ_per_mol": {"the rest": -75, "the ligand": -20}}, "ceilings_on_the_rate": {"method": "A rough ceiling, as no path was searched: the equilibrium constant, times the rate at which the two products would rejoin if every collision of hard spheres 5 Å across did so, and at most kT/h. A barrier to rejoining, a change of spin or the need to line up makes the real rate lower, perhaps by powers of ten. It's the forward rate alone, in the high-pressure limit, so a small molecule at a reactor's pressure can be far slower, and a surface far faster. The rates aren't checked against measurements, and an error of 10 kJ/mol changes one 8-fold at 300 °C. The methods share their entropies, whose error can be tenfold too, and isn't in the spread.", "200 °C": {"log10_of_the_rate_per_s": {"ωB97M-V": -11.4, "PBE0-D3(BJ)": -5.4, "r²SCAN-D4": -9.8, "ωB97M(2)": -22.1}, "spread_across_methods_in_powers_of_ten": 16.7, "in_ωB97M-V": {"set_by": "the products' parting", "ΔH_kJ_per_mol": 305, "log10_of_the_prefactor_of_exp(−ΔH/RT)_per_s": 22.3}}, "300 °C": {"log10_of_the_rate_per_s": {"ωB97M-V": -5.5, "PBE0-D3(BJ)": -0.6, "r²SCAN-D4": -4.2, "ωB97M(2)": -14.4}, "spread_across_methods_in_powers_of_ten": 13.8, "in_ωB97M-V": {"set_by": "the products' parting", "ΔH_kJ_per_mol": 304, "log10_of_the_prefactor_of_exp(−ΔH/RT)_per_s": 22.2}}, "400 °C": {"log10_of_the_rate_per_s": {"ωB97M-V": -1.4, "PBE0-D3(BJ)": 2.8, "r²SCAN-D4": -0.3, "ωB97M(2)": -8.9}, "spread_across_methods_in_powers_of_ten": 11.7, "in_ωB97M-V": {"set_by": "the products' parting", "ΔH_kJ_per_mol": 303, "log10_of_the_prefactor_of_exp(−ΔH/RT)_per_s": 22.1}}}, "species": [{"species": "Mn(EtCp)2", "name": "bis(ethylcyclopentadienyl)manganese", "formula": "C14H18Mn", "spin": "doublet", "⟨S²⟩_in_ωB97M-V": 0.759, "spins_tried": ["doublet", "quartet", "sextet"], "electronic_energies_of_other_low_spins_over_this_one_kJ_per_mol": {"sextet": {"ωB97M-V": 9.0, "PBE0-D3(BJ)": -19.6, "r²SCAN-D4": 35.3, "ωB97M(2)": 118.3}}, "starts_relaxed": {"by the learned potential": 106, "by DFT, until clearly higher": 7}, "in_PBE0-D3(BJ)": {"bonds_to_the_centre": [{"ligand": "EtCp", "count": 2, "binds": "by 5 of its 5 possible donor atoms", "distances_Å": {"Mn–C": [2.065, 2.086, 2.098, 2.141, 2.164]}, "sum_of_those_bonds'_orders": 1.44, "ligand's_intrinsic_charge_e": -0.42}], "angles_degrees": {"EtCp–Mn–EtCp": [180]}, "centre's_charge_e": {"intrinsic": 0.84, "Bader": 0.93}, "centre's_intrinsic_spin_population": 1.07, "dipole_moment_D": 0.92, "highest_filled_level_eV": -5.17, "orbital_gap_eV": 4.13, "zero_point_energy_kJ_per_mol": 741.3, "entropy_at_298_K_J_per_mol_K": 495, "strongest_harmonic_infrared_bands_[cm⁻¹,km/mol]": [[809, 41], [878, 26], [3033, 51], [3051, 43], [3126, 111]], "atoms_Å": "Mn 0.000 0.000 0.000; C -1.557 -0.311 1.435; C -1.653 -1.321 0.452; C -2.833 -1.621 -0.415; C -3.822 -0.477 -0.548; C -0.413 -2.010 0.435; C 0.442 -1.435 1.418; C -0.275 -0.372 2.035; H -2.320 0.419 1.660; H -3.349 -2.498 -0.006; H -2.479 -1.923 -1.405; H -4.630 -0.737 -1.234; H -4.275 -0.229 0.414; H -3.331 0.423 -0.923; H -0.171 -2.839 -0.213; H 1.441 -1.758 1.662; H 0.088 0.275 2.818; C 1.280 0.208 -1.705; C -0.003 0.686 -2.051; C -0.874 0.198 -3.164; C -0.533 -1.196 -3.660; C -0.323 1.728 -1.142; C 0.768 1.900 -0.244; C 1.763 0.947 -0.596; H 1.790 -0.617 -2.177; H -1.917 0.233 -2.840; H -0.798 0.906 -3.998; H -0.567 -1.921 -2.844; H 0.468 -1.232 -4.093; H -1.236 -1.517 -4.431; H -1.242 2.296 -1.144; H 0.836 2.633 0.545; H 2.716 0.807 -0.110"}}, {"species": "Mn(EtCp)", "name": "(ethylcyclopentadienyl)manganese", "formula": "C7H9Mn", "spin": "septet", "⟨S²⟩_in_ωB97M-V": 12.006, "spins_tried": ["singlet", "triplet", "quintet", "septet"], "electronic_energies_of_other_low_spins_over_this_one_kJ_per_mol": {"broken-symmetry quintet (a mixture of spins, with ⟨S²⟩ = 6.92 in ωB97M-V)": {"ωB97M-V": 44.8, "PBE0-D3(BJ)": 86.1, "r²SCAN-D4": 107.5, "ωB97M(2)": 82.2}}, "starts_relaxed": {"by the learned potential": 56, "by DFT, until clearly higher": 5}, "in_PBE0-D3(BJ)": {"bonds_to_the_centre": [{"ligand": "EtCp", "count": 1, "binds": "by 5 of its 5 possible donor atoms", "distances_Å": {"Mn–C": [2.375, 2.376, 2.379, 2.379, 2.397]}, "sum_of_those_bonds'_orders": 0.64, "ligand's_intrinsic_charge_e": -0.77}], "centre's_charge_e": {"intrinsic": 0.77, "Bader": 0.6}, "centre's_intrinsic_spin_population": 5.74, "dipole_moment_D": 0.53, "highest_filled_level_eV": -4.93, "orbital_gap_eV": 3.58, "zero_point_energy_kJ_per_mol": 366.4, "entropy_at_298_K_J_per_mol_K": 390, "strongest_harmonic_infrared_bands_[cm⁻¹,km/mol]": [[288, 33], [793, 115], [853, 37], [3048, 52], [3126, 60]], "atoms_Å": "Mn 0.000 0.000 0.000; C 0.261 -1.690 1.654; C 1.416 -0.873 1.726; C 1.882 -0.098 2.918; C 2.774 -0.931 3.834; C 2.098 -1.008 0.492; C 1.375 -1.909 -0.328; C 0.237 -2.331 0.392; H -0.468 -1.814 2.443; H 1.019 0.263 3.483; H 2.429 0.789 2.588; H 3.659 -1.281 3.300; H 2.240 -1.811 4.199; H 3.104 -0.350 4.697; H 3.025 -0.518 0.232; H 1.648 -2.218 -1.326; H -0.516 -3.021 0.044"}}, {"species": "EtCp", "name": "ethylcyclopentadienyl radical", "formula": "C7H9", "smiles": "CCC1=CC=C[CH]1", "spin": "doublet", "⟨S²⟩_in_ωB97M-V": 0.765}], "notes_on_the_results": {"doubts": ["Without the double hybrid the functionals' values of the reaction energy still span 54 kJ/mol, and no CCSD(T) decides between them.", "The reaction energy by ωB97M(2) lies 97 kJ/mol outside the range of ωB97M-V, PBE0-D3(BJ) and r²SCAN-D4. Either side may be wrong, as where one determinant describes a species badly.", "The methods disagree on the spin of Mn(EtCp)2: the sextet is lower in PBE0-D3(BJ). Every value is for the doublet."]}, "run_times": ["search over shapes, conformers and spins, with the learned potential OrbMol-v2, 3 runs (16 to 33 atoms): 31 to 598 s each on 4 vCPUs (AMD EPYC).", "PBE0-D3(BJ) relaxations and vibrations, in the DFT code (33 atoms): 2,796 s on 16 vCPUs (AMD EPYC).", "single points in four functionals, with PBE0's charges and bond orders, in the DFT code, 2 runs (33 atoms): 215 to 622 s each on 16 vCPUs (AMD EPYC).", "PBE0-D3(BJ) relaxations and vibrations, in the DFT code, 2 runs (16 to 17 atoms): 40 to 815 s each on 8 vCPUs (AMD EPYC).", "single points in four functionals, with PBE0's charges and bond orders, in the DFT code, 3 runs (16 to 17 atoms): 56 to 502 s each on 8 vCPUs (AMD EPYC).", "PBE0-D3(BJ) single points of the two unrelaxed fragments, in the DFT code (17 atoms): 13 s on 8 vCPUs (AMD EPYC)."]}